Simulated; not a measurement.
{"title": "On GaF₃(01-12) at its fivefold site, one Ga atom takes 3 acnac in exchange for the surface's halide", "sort": "ligand exchange", "process": "A model of a step in thermal atomic layer etching. Materials and reagents are varied systematically, so this pair needn't be a known or workable etch.", "surface": "GaF₃(01-12) at its fivefold site. The reacting atom is one of the top Ga atoms, chosen for its low coordination. It starts with 5 F as neighbours, of which no F is terminal.", "notation": "Each energy is that of its equation's right side less the left, so it's negative where energy is released. What isn't in square brackets is a gas. acnac is 4-iminopent-2-en-2-olate.", "series": [{"series": "On fluorides and fluorinated surfaces, a metal atom takes 3 acnac in exchange for the surface's halide", "what_changes": "the surface", "here": "GaF₃(01-12) at its fivefold site"}, {"series": "On GaF₃(01-12) at its fivefold site, one Ga atom takes 3 of an anionic ligand in exchange for the surface's halide", "what_changes": "the ligand", "here": "acnac"}, {"series": "On GaF₃(01-12) at its fivefold site, one Ga atom takes one acnac after another", "what_changes": "their number", "here": 3}, {"series": "On fluorides and fluorinated surfaces, a metal atom takes as many acnac as its valence", "what_changes": "the surface", "here": "GaF₃(01-12) at its fivefold site"}], "method": {"slab": "The slab was cut from the crystal, at r²SCAN+rVV10's lattice, as a stoichiometric and nonpolar one whose ending the learned potential PET-MAD chose. Both its sides were relaxed in r²SCAN+rVV10 before its lowest atoms were held. For this record DFT relaxed all but the 56 held atoms of the slab's 192 (Ga₄₈F₁₄₄), in a periodic cell of 14.21 by 14.21 Å at 86° (2.01 nm²) that is 30 Å high.", "dft": "Plane-wave PAW DFT in our DFT code, with a cutoff of 570 eV (around which the plane waves fade out), the Γ point alone, Gaussian smearing of 0.02 eV and a dipole correction. Each gas is one molecule in a box, at the same cutoff. Structures were converged on r²SCAN+rVV10's own forces, to 0.03 eV/Å unless a doubt says otherwise, by our optimiser, in which a learned potential only chooses the next point. Each energy is then a single point with a search for lower electronic states, magnetic ones included. The values in HSE06-D3(BJ), rev-vdW-DF2, RPBE and ωB97M-V are such single points on r²SCAN+rVV10's structures, and not those methods' own minima or saddles. RPBE has no dispersion term, so can put a state that dispersion binds, as it does a large adsorbed molecule, far too high.", "search": "Each changed surface was searched with the potential PET-MAD-S 1.6, learned from r²SCAN without spin, with D3(BJ) added, in 480 to 768 relaxations from random starts, short hot dynamics, ligands placed anew and hops of anions. Only forms in which every ligand is whole and bonded to the reacting atom, and no other metal atom has moved by over 1.6 Å, were counted. Those counts include a deeper search, from new starts and with more moves of anions, for the surface with 2 acnac on its Ga atom and 2 F fewer, the surface with 3 acnac on its Ga atom and 3 F fewer and the surface without its Ga atom and 3 F. The vacancy was also searched without the limit on moves. More starts were then made from these states' forms and their relatives' (with other ligands, or more or fewer, on this slab or a like one), and most were first relaxed and ranked with a second learned potential. Such a start led DFT to the given form of [the surface with 2 acnac on its Ga atom and 2 F fewer], [the surface with 3 acnac on its Ga atom and 3 F fewer] and [the surface without its Ga atom and 3 F, with its other metal atoms free to change sites]. This record's counts and times leave out that ranking, and the starts that weren't kept. Molecules' shapes and spins were searched with the learned potential OrbMol-v2. DFT relaxed the lowest one or few of each, and its own lowest is given. A lower form may exist.", "crystal": "The bulk crystal is GaF₃ in the space group R-3c, relaxed in r²SCAN+rVV10, with a 5×5×5 mesh of k-points."}, "known_errors": ["This sort missed our check against the temperatures at which chlorosilanes and TiCl₄ begin to etch fluoride powders, which tests only an order. Over 17 cases, the energy of an atom's whole removal from one flat face in r²SCAN+rVV10 put 28 of 38 like pairs (74%) in the measured order, where the mark was 75% and chance gives 50%. Those cases rest on seven slabs, and no other ligand or sort of surface was tested.", "A search with twice the effort and another seed led DFT to a form of one of the changed surfaces over 0.1 eV lower in 11 of 46 repeated cases (by up to 1.33 eV). Those repeats were made without any deeper search. On halides, slabs with 1.5 to 2.1 times the atoms changed 12 cases' energies by 0.076 eV on average (2.1% of their mean size), and by at most 0.22. VASP, on the same structures and where it found the same total moments, changed 26 cases' energies by 0.035 eV on average (1.3% of their mean size), and by at most 0.18. A finer k-mesh changed 24 cases' energies by 0.007 eV on average (0.2% of their mean size), and by at most 0.08.", "With two or more ligands on the atom, one search alone can miss a far lower form. ", "Molecules and crystals passed our check of the changes between like cases, against measured or tabulated enthalpies, which include the vibrations that these energies lack. r²SCAN+rVV10's mean errors, with their shares of the enthalpies' mean size, were 0.17 eV (5%) for 19 sublimations of halides, 0.10 eV (9%) for 13 gaseous dimers and adducts, 0.31 eV (33%) for 9 gas reactions that each exchange two to four F for Cl (half of it from InF₃ alone) and 0.33 eV (35%) for 4 reactions that form gaseous acetylacetonates. In the first two groups its values mostly lie above the enthalpies. On r²SCAN+rVV10's structures the four shares were 4, 8, 50 and 52% in HSE06-D3(BJ); 11, 10, 39 and 46% in rev-vdW-DF2; 43, 42, 41 and 53% in RPBE; 4, 5, 35 and 24% in ωB97M-V.", "Energies are electronic ones, extrapolated to no smearing, with no zero-point, thermal or entropy terms and no spin–orbit coupling. They hold for this slab and coverage, and the slab's size wasn't varied for this case.", "These are differences between minima. No barrier was calculated, nor any decomposition of the ligands, and each gas is the one written molecule, though some would condense or form larger ones."], "doubts": ["Some of these results are doubtful; see the notes after them."], "values": [{"quantity": "energy to take up the last ligand from its acid", "definition": "[the surface with 2 acnac on its Ga atom and 2 F fewer] + Hacnac → [the surface with 3 acnac on its Ga atom and 3 F fewer] + HF", "eV": {"r²SCAN+rVV10": 0.16, "HSE06-D3(BJ)": -0.03, "rev-vdW-DF2": -0.02, "RPBE": 0.54, "ωB97M-V": 0.08}, "agreement": "The 4 methods with dispersion lie on both sides of zero, and span 0.19 eV, or 119% of r²SCAN+rVV10's value. RPBE, without dispersion, has the same sign as r²SCAN+rVV10."}, {"quantity": "energy for the atom to leave with its ligands", "definition": "[the surface with 3 acnac on its Ga atom and 3 F fewer] → [the surface without its Ga atom and 3 F] + Ga(acnac)₃", "eV": {"r²SCAN+rVV10": 5.19, "HSE06-D3(BJ)": 4.67, "rev-vdW-DF2": 4.3, "RPBE": 0.63, "ωB97M-V": 5.19}, "agreement": "The 4 methods with dispersion agree on the sign, and span 0.89 eV, or 17% of r²SCAN+rVV10's value. RPBE, without dispersion, has the same sign as r²SCAN+rVV10."}, {"quantity": "energy for the atom to leave as its plain halide", "definition": "[the starting surface] → [the surface without its Ga atom and 3 F] + GaF₃", "eV": {"r²SCAN+rVV10": 4.76, "HSE06-D3(BJ)": 4.23, "rev-vdW-DF2": 3.73, "RPBE": 2.28, "ωB97M-V": 4.55}, "agreement": "The 4 methods with dispersion agree on the sign, and span 1.03 eV, or 22% of r²SCAN+rVV10's value. RPBE, without dispersion, has the same sign as r²SCAN+rVV10."}, {"quantity": "energy of the whole removal from this site", "definition": "[the starting surface] + 3 Hacnac → [the surface without its Ga atom and 3 F] + Ga(acnac)₃ + 3 HF", "eV": {"r²SCAN+rVV10": 3.95, "HSE06-D3(BJ)": 3.48, "rev-vdW-DF2": 3.22, "RPBE": 2.61, "ωB97M-V": 3.69}, "agreement": "The 4 methods with dispersion agree on the sign, and span 0.73 eV, or 18% of r²SCAN+rVV10's value. RPBE, without dispersion, has the same sign as r²SCAN+rVV10."}, {"quantity": "energy of the vacancy's healing", "definition": "[the surface without its Ga atom and 3 F] → [the surface without its Ga atom and 3 F, with its other metal atoms free to change sites]", "eV": {"r²SCAN+rVV10": -1.06, "HSE06-D3(BJ)": -1.05, "rev-vdW-DF2": -1.06, "RPBE": -1.36, "ωB97M-V": -1.1}, "agreement": "The 4 methods with dispersion agree on the sign, and span 0.05 eV, or 5% of r²SCAN+rVV10's value. RPBE, without dispersion, has the same sign as r²SCAN+rVV10."}, {"quantity": "energy of the whole removal from the bulk crystal", "definition": "[one Ga atom's share of the bulk crystal] + 3 Hacnac → Ga(acnac)₃ + 3 HF", "eV": {"r²SCAN+rVV10": 2.12, "HSE06-D3(BJ)": 1.78, "rev-vdW-DF2": 1.7, "RPBE": 1.46, "ωB97M-V": 1.89}, "agreement": "The 4 methods with dispersion agree on the sign, and span 0.42 eV, or 20% of r²SCAN+rVV10's value. RPBE, without dispersion, has the same sign as r²SCAN+rVV10."}], "notes": ["In the search for the surface with 2 acnac on its Ga atom and 2 F fewer, the learned potential met a form 1.23 eV below the given one, in which a ligand was no longer bonded to the reacting atom, and which DFT didn't calculate. That form was passed over, so the state may be metastable.", "With 3 acnac, the Ga atom has moved 5.6 Å from its site, and is already partly removed.", "The energies of leaving and removal are to the vacancy at the atom's own site. Adding the energy of healing gives them once its neighbours have moved."], "states": {"about": "All of these are r²SCAN+rVV10's, unless a key names another method. An atom's number is its place in the cell, and a bonded neighbour is any atom within about 1.3 times the sum of the covalent radii. A slab's gap and edges are those of the whole thin slab at its k-points, surface states and underside included, so they aren't the material's own. Where a molecule has no bound empty level, its LUMO is a state of its box. The dipole is the whole cell's, and is positive where its positive end is on top. Numbers differ from state to state. Positions are those of the reacting atom, its ligands and their bonded neighbours, or of the atoms around a vacancy, with the vacuum along +z.", "each": [{"state": "the starting surface", "formula": "Ga₄₈F₁₄₄", "bonded_neighbours_Å": {"Ga44": "F173 1.83, F96 1.84, F172 1.84, F171 1.85, F175 1.85"}, "bonds_that_tie_it_to_the_surface_Å": {"Ga44": [1.83, 1.84, 1.84, 1.85, 1.85]}, "bader_charges_e": {"Ga44": 2.23}, "gap_eV": {"r²SCAN+rVV10": 4.49, "HSE06-D3(BJ)": 6.03}, "band_edges_from_the_vacuum_eV": {"r²SCAN+rVV10": {"highest_filled": -10.25, "lowest_empty": -5.76}, "HSE06-D3(BJ)": {"highest_filled": -11.43, "lowest_empty": -5.4}}, "dipole_e_Å": 0.0, "positions_Å": "Ga44 1.17 7.77 14.68; F96 -0.48 7.32 15.37; F171 2.97 8.10 14.45; F172 1.01 9.45 15.44; F173 0.60 8.18 12.99; F175 1.55 5.98 14.48"}, {"state": "the surface with 2 acnac on its Ga atom and 2 F fewer", "formula": "Ga₄₈C₁₀H₁₆N₂O₂F₁₄₂", "other_starts_relaxed_by_dft_lie_higher_by_eV": [0.4, 0.56, 0.58, 1.25, 1.25, 1.29, 1.61], "bonded_neighbours_Å": {"Ga44": "F174 1.89, F171 1.93, F172 1.97, F170 1.99, N212 1.96, O191 2.06"}, "bonds_that_tie_it_to_the_surface_Å": {"Ga44": [1.89, 1.93, 1.97, 1.99]}, "ligands'_bonds_to_metal_atoms_Å": ["acnac: O191–Ga15 2.01, O191–Ga44 2.06, N197–Ga16 1.93", "acnac: O206–Ga45 1.84, N212–Ga44 1.96"], "rise_from_its_starting_place_Å": 0.41, "bader_charges_e": {"Ga44": 2.13, "O191": -1.24, "N197": -1.33, "O206": -1.26, "N212": -1.31, "sum over the ligands": -0.97}, "gap_eV": {"r²SCAN+rVV10": 2.47, "HSE06-D3(BJ)": 3.33}, "dipole_e_Å": 2.15}, {"state": "the surface with 3 acnac on its Ga atom and 3 F fewer", "formula": "Ga₄₈C₁₅H₂₄N₃O₃F₁₄₁", "other_starts_relaxed_by_dft_lie_higher_by_eV": [0.72, 0.77, 0.9, 1.16, 1.16, 2.17], "bonded_neighbours_Å": {"Ga44": "O190 1.91, O205 1.98, O220 1.99, N196 1.93, N226 1.98"}, "bonds_that_tie_it_to_the_surface_Å": {"Ga44": "none"}, "ligands'_bonds_to_metal_atoms_Å": ["acnac: O190–Ga44 1.91, N196–Ga44 1.93", "acnac: O205–Ga44 1.98, O205–Ga45 1.99, N211–Ga45 1.91", "acnac: O220–Ga44 1.99, N226–Ga16 2.10, N226–Ga44 1.98"], "rise_from_its_starting_place_Å": 3.37, "bader_charges_e": {"Ga44": 1.93, "O190": -1.25, "N196": -1.36, "O205": -1.25, "N211": -1.36, "O220": -1.22, "N226": -1.34, "sum over the ligands": -1.37}, "gap_eV": {"r²SCAN+rVV10": 2.62, "HSE06-D3(BJ)": 3.47}, "band_edges_from_the_vacuum_eV": {"r²SCAN+rVV10": {"highest_filled": -5.93, "lowest_empty": -3.31}, "HSE06-D3(BJ)": {"highest_filled": -6.4, "lowest_empty": -2.93}}, "dipole_e_Å": 2.79, "positions_Å": "Ga16 -2.61 4.11 15.00; Ga44 -0.75 3.78 18.05; Ga45 1.02 4.30 15.08; O190 -1.21 3.84 19.91; C191 -1.71 2.81 20.52; C192 -2.43 3.14 21.78; C193 -1.58 1.50 20.09; C194 -0.76 1.09 19.01; C195 -0.56 -0.37 18.80; N196 -0.19 1.95 18.19; H197 -3.25 3.83 21.55; H198 -2.83 2.26 22.28; H199 -1.76 3.67 22.46; H200 -2.04 0.73 20.69; H201 -0.66 -0.92 19.74; H202 -1.33 -0.73 18.11; H203 0.40 -0.58 18.33; H204 0.43 1.50 17.52; O205 0.85 4.38 17.05; C206 1.64 5.25 17.72; C207 2.01 4.82 19.09; C208 2.02 6.44 17.20; C209 1.62 6.96 15.93; C210 1.54 8.43 15.77; N211 1.28 6.19 14.93; H212 1.12 4.73 19.73; H213 2.47 3.83 19.05; H214 2.69 5.52 19.56; H215 2.61 7.10 17.82; H216 1.90 8.72 14.78; H217 0.48 8.70 15.83; H218 2.08 8.95 16.55; H219 0.96 6.70 14.10; O220 -1.06 5.74 18.17; C221 -2.21 6.21 18.42; C222 -2.30 7.59 18.97; C223 -3.40 5.43 18.32; C224 -3.47 4.16 17.82; C225 -4.59 3.26 18.18; N226 -2.43 3.62 17.03; H227 -3.14 8.12 18.52; H228 -2.50 7.52 20.04; H229 -1.37 8.12 18.81; H230 -4.29 5.84 18.78; H231 -5.42 3.81 18.61; H232 -4.94 2.68 17.32; H233 -4.21 2.54 18.91; H234 -2.62 2.60 16.96"}, {"state": "Hacnac", "formula": "C₅H₉NO", "bonded_neighbours_Å": {"H1": "N8 1.02"}, "bader_charges_e": {"H1": 0.51, "O2": -1.21, "N8": -1.28}}, {"state": "HF", "formula": "HF", "bonded_neighbours_Å": {"H1": "F2 0.92"}, "bader_charges_e": {"H1": 0.72, "F2": -0.72}}, {"state": "the surface without its Ga atom and 3 F", "formula": "Ga₄₇F₁₄₁", "other_starts_relaxed_by_dft_lie_higher_by_eV": [0.08, 0.1, 0.12, 0.19], "bonded_neighbours_Å": {"F170": "Ga40 1.77", "F172": "Ga44 1.72", "F95": "Ga15 1.73", "Ga47": "F180 1.72, F158 1.84, F173 1.89, F166 1.92, F76 1.93", "Ga44": "F172 1.72, F168 1.85, F169 1.89, F98 1.91, F171 1.92", "Ga45": "F179 1.72, F140 1.83, F127 1.86, F148 1.94, F167 1.97", "Ga31": "F174 1.86, F138 1.87, F141 1.90, F139 1.91, F137 1.92, F140 1.94"}, "gap_eV": {"r²SCAN+rVV10": 4.33, "HSE06-D3(BJ)": 5.87}, "dipole_e_Å": 0.64, "positions_Å": "Ga31 8.52 7.81 14.83; Ga44 1.09 4.17 14.93; Ga45 5.00 7.67 15.12; Ga47 1.45 11.27 14.92; F95 12.64 7.85 16.36; F170 0.66 8.26 12.97; F172 1.39 5.84 15.25"}, {"state": "Ga(acnac)₃", "formula": "GaC₁₅H₂₄N₃O₃", "other_starts_relaxed_by_dft_lie_higher_by_eV": [0.07], "bonded_neighbours_Å": {"Ga1": "O17 1.99, O2 1.99, O32 2.01, N23 1.99, N8 2.00, N38 2.02"}, "bader_charges_e": {"Ga1": 2.0, "O2": -1.24, "N8": -1.29, "O17": -1.25, "N23": -1.29, "O32": -1.25, "N38": -1.3}, "homo_lumo_gap_eV": {"r²SCAN+rVV10": 3.48, "HSE06-D3(BJ)": 4.26}, "positions_Å": "Ga1 9.90 10.97 11.32; O2 10.60 11.36 9.50; C3 10.28 10.80 8.40; C4 11.20 11.09 7.24; C5 9.18 9.97 8.21; C6 8.22 9.69 9.20; C7 7.05 8.83 8.82; N8 8.33 10.11 10.44; H9 11.27 12.17 7.11; H10 12.20 10.74 7.49; H11 10.87 10.63 6.32; H12 9.02 9.56 7.22; H13 7.30 7.78 8.98; H14 6.18 9.06 9.44; H15 6.78 8.95 7.77; H16 7.56 9.83 11.03; O17 8.94 12.70 11.47; C18 9.47 13.87 11.49; C19 8.51 15.00 11.25; C20 10.81 14.14 11.73; C21 11.79 13.16 12.00; C22 13.19 13.64 12.26; N23 11.54 11.88 12.01; H24 7.69 14.95 11.97; H25 8.99 15.98 11.32; H26 8.06 14.88 10.26; H27 11.12 15.17 11.73; H28 13.19 14.51 12.93; H29 13.81 12.86 12.69; H30 13.65 13.96 11.32; H31 12.34 11.30 12.19; O32 10.94 9.25 11.31; C33 10.62 8.19 11.93; C34 11.29 6.93 11.44; C35 9.73 8.11 13.01; C36 9.11 9.22 13.62; C37 8.40 8.98 14.92; N38 9.17 10.44 13.12; H39 12.38 7.08 11.47; H40 11.03 6.06 12.03; H41 11.02 6.77 10.40; H42 9.58 7.15 13.46; H43 9.13 8.88 15.73; H44 7.73 9.81 15.16; H45 7.82 8.06 14.88; H46 8.70 11.14 13.69"}, {"state": "GaF₃", "formula": "GaF₃", "bonded_neighbours_Å": {"Ga1": "F4 1.72, F2 1.72, F3 1.72"}, "bader_charges_e": {"Ga1": 2.07, "F4": -0.69}}, {"state": "the surface without its Ga atom and 3 F, with its other metal atoms free to change sites", "formula": "Ga₄₇F₁₄₁", "other_starts_relaxed_by_dft_lie_higher_by_eV": [0.74, 0.94, 0.95, 1.15, 1.26], "bonded_neighbours_Å": {"F172": "Ga45 1.95, Ga44 1.96", "Ga45": "F95 1.85, F170 1.86, F169 1.90, F172 1.95, F97 1.98, F96 1.99", "F169": "Ga45 1.90, Ga47 1.97", "F170": "Ga45 1.86, Ga40 1.89", "F95": "Ga45 1.85, Ga15 1.92", "Ga15": "F174 1.71, F179 1.89, F99 1.90, F177 1.91, F95 1.92", "Ga31": "F139 1.72, F138 1.84, F137 1.90, F166 1.91, F127 2.01", "Ga16": "F102 1.85, F101 1.87, F100 1.89, F177 1.90, F99 1.91, F98 1.93"}, "gap_eV": {"r²SCAN+rVV10": 4.44, "HSE06-D3(BJ)": 5.98}, "dipole_e_Å": 0.3}]}, "notes_on_the_results": {"doubts": ["In the surface with 3 acnac on its Ga atom and 3 F fewer no anion ties that atom to the surface, and GaC₁₅H₂₄N₃O₃ is held as a cation, with a Bader charge of +0.6. So that state is an ion pair, and not an adsorbed neutral molecule."]}, "run_times": ["r²SCAN+rVV10 relaxation in our DFT code, with the learned potential PET-MAD choosing the steps, 28 runs (188 to 234 atoms): 59 to 758 s each on 16 vCPUs (AMD EPYC, AMD EPYC 9755, Intel Xeon).", "r²SCAN+rVV10 single point in our DFT code, with a search for lower electronic states, 28 runs (188 to 234 atoms): 98 to 902 s each on 16 vCPUs (AMD EPYC, AMD EPYC 9755, Intel Xeon, Intel Xeon 6975P-C).", "search for low forms with the learned potential PET-MAD and D3(BJ), 9 runs (188 to 234 atoms): 2,286 to 13,862 s each on 16 vCPUs (AMD EPYC, Intel Xeon).", "search for low forms with the learned potential PET-MAD and D3(BJ) (192 atoms): 2,441 s on 32 vCPUs (Intel Xeon).", "rev-vdW-DF2 single point in our DFT code, with a search for lower electronic states, 5 runs (188 to 234 atoms): 71 to 286 s each on 16 vCPUs (AMD EPYC, AMD EPYC 9755).", "RPBE single point in our DFT code, with a search for lower electronic states, 5 runs (188 to 234 atoms): 50 to 263 s each on 16 vCPUs (AMD EPYC, AMD EPYC 9755).", "HSE06-D3(BJ) single point in our DFT code, with a search for lower electronic states, 2 runs (188 to 192 atoms): 20 to 21 s each on one H200.", "ωB97M-V single point in our DFT code, with a search for lower electronic states (192 atoms): 58 s on one H200.", "HSE06-D3(BJ) single point in our DFT code, with a search for lower electronic states, 3 runs (188 to 234 atoms): 21 to 28 s each on one H100.", "ωB97M-V single point in our DFT code, with a search for lower electronic states, 4 runs (188 to 234 atoms): 59 to 89 s each on one H100.", "search for a molecule's low forms with the learned potential OrbMol-v2, 4 runs (2 to 46 atoms): 16 to 562 s each on 8 vCPUs (AMD EPYC, Intel Xeon).", "r²SCAN+rVV10 relaxation of a molecule in our DFT code, with the learned potential OrbMol-v2 choosing the steps, 5 runs (2 to 46 atoms): 12 to 184 s each on 16 vCPUs (AMD EPYC).", "r²SCAN+rVV10 single point of a molecule in our DFT code, with a search for lower electronic states, 3 runs (2 to 16 atoms): 29 to 53 s each on 8 vCPUs (AMD EPYC).", "rev-vdW-DF2 single point of a molecule in our DFT code, with a search for lower electronic states, 3 runs (2 to 16 atoms): 18 to 33 s each on 8 vCPUs (AMD EPYC).", "RPBE single point of a molecule in our DFT code, with a search for lower electronic states, 3 runs (2 to 16 atoms): 9 to 18 s each on 8 vCPUs (AMD EPYC).", "HSE06-D3(BJ) single point of a molecule in our DFT code, with a search for lower electronic states, 2 runs (16 to 46 atoms): 19 to 22 s each on one H200.", "ωB97M-V single point of a molecule in our DFT code, with a search for lower electronic states, 2 runs (16 to 46 atoms): 20 to 60 s each on one H200.", "HSE06-D3(BJ) single point of a molecule in our DFT code, with a search for lower electronic states, 2 runs (2 to 4 atoms): 19 to 23 s each on 8 vCPUs (AMD EPYC).", "ωB97M-V single point of a molecule in our DFT code, with a search for lower electronic states, 2 runs (2 to 4 atoms): 61 to 66 s each on 8 vCPUs (AMD EPYC).", "r²SCAN+rVV10 single point of a molecule in our DFT code, with a search for lower electronic states, 2 runs (46 atoms): 76 to 98 s each on 16 vCPUs (AMD EPYC).", "rev-vdW-DF2 single point of a molecule in our DFT code, with a search for lower electronic states (46 atoms): 84 s on 16 vCPUs (AMD EPYC).", "RPBE single point of a molecule in our DFT code, with a search for lower electronic states (46 atoms): 54 s on 16 vCPUs (Intel Xeon).", "r²SCAN+rVV10 single point of the bulk crystal in our DFT code, with a search for lower electronic states (8 atoms): 5 s on 16 vCPUs (AMD EPYC).", "rev-vdW-DF2 single point of the bulk crystal in our DFT code, with a search for lower electronic states (8 atoms): 5 s on 16 vCPUs (AMD EPYC).", "RPBE single point of the bulk crystal in our DFT code, with a search for lower electronic states (8 atoms): 4 s on 16 vCPUs (AMD EPYC).", "HSE06-D3(BJ) single point of the bulk crystal in our DFT code, with a search for lower electronic states (8 atoms): 56 s on 16 vCPUs (AMD EPYC).", "ωB97M-V single point of the bulk crystal in our DFT code, with a search for lower electronic states (8 atoms): 18 s on one H200."]}